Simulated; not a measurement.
{"material": "amorphous Dy₀.₇Ta₀.₃O₁.₅₄N₀.₁₇ on GaAs", "family": "amorphous insulators on silicon, germanium and other cubic channels", "design": {"channel": "GaAs", "host": "Dy", "guest": "Ta", "share": 0.3, "nitrogen": 0.1}, "what": "one periodic stack of partly crystallised Dy₀.₇Ta₀.₃O₁.₅₄N₀.₁₇ and GaAs(001), with two interfaces", "formula": "Dy33Ga48Ta14As40N9O83", "method": "A stack is periodic, with two abrupt interfaces on GaAs(001), and has no native oxide, interlayer, hydrogen or fixed charge. Both of the channel's faces end in Ga. The insulator has just enough extra anions to take the electrons of the faces' cut bonds. The insulator was melted and quenched between the faces by the learned potential PET-MAD, with every mass set to 25 u, under restraints that keep the channel whole, its back bonds free of anions, the anions apart and the film unpolarised. Then r²SCAN relaxed it for up to about eight steps at one k-point, with the channel's inner planes held, and lined up the two sides by the potentials at their atoms. The insulator's edges are medians over 6 cells of the glass alone, which PET-MAD quenched and r²SCAN relaxed. They are from PBE0 with 1/ε∞ of exact exchange, in one snapshot of PET-MAD's zero-point and 300 K vibrations. The channel's edges are HSE06's at r²SCAN's lattice, with the valence edge raised as spin–orbit coupling raises r²SCAN's. The code is our DFT code, but for the channel's lattice and spin–orbit shift and the glass's ε∞, which are VASP's.", "check_against_measurements": {"summary": "This method failed its check, against internal photoemission from one group on 12 channels and photoemission from seven groups on silicon. Between channels, a change in the insulator's conduction edge over the channel's valence edge was 0.68 eV off (root mean square), where 0.5 was allowed and predicting no change gives 0.70. A change of insulator was 0.69 eV off for electrons, against 0.64, and 0.87 for holes, against 0.92. Without silica, both were about twice as far off as predicting no change. Against internal photoemission, the conduction edges of insulators other than silica lay 0.5 eV too low on silicon, on average, and 0.5 eV too high on germanium. Barriers for holes were 0.7 eV too high on average, and Al₂O₃'s and HfO₂'s on silicon 0.9 to 2.3 eV too high. Nine of the alloy channels weren't compared, SiGe among them. The channel's gap, which the barrier for electrons subtracts, is unchecked, as are the density, the permittivity and the bonds.", "properties": {}}, "known_limit": "Where our DFT code holds a lanthanide's 4f shell in the core, it uses pslibrary's PAW files with an added f projector. That projector was set by agreement with VASP, so a repeat in VASP isn't wholly independent.", "caveats": ["The potential feels no long-range field, and it sets where the ions near the interface end up, and so the interface's dipole. Melting eight pairs again in r²SCAN moved their mean barriers by up to 0.7 eV, and the standard errors leave that out.", "A stack has a gap if r²SCAN gives it over 0.3 eV at its one k-point. The others are averaged in, and the mean is unsound if they are the majority.", "The learned potential treated Dy as Y. DFT has Dy with its 4f shell in the core, so the edges leave out any 4f levels.", "By our own rule, a cell is partly crystallised if its cations' strongest Bragg peak is over half a perfect crystal's. Glassy ones have 0.15 to 0.4 of it, and some lie between.", "The hybrid's gaps of these glasses can miss those of real films by about 2 eV either way. Silica's is 9.9 eV against a measured 8.9 (Afanas'ev and Stesmans, 2000)."], "this_stack": {"electron_barrier_ev": 1.532, "hole_barrier_ev": 2.531, "r2scan_gap_at_one_k_point_ev": 1.717}, "mean_of_all_stacks": {"electron_barrier_ev": 1.532, "hole_barrier_ev": 2.531, "percent_with_a_gap": 100.0}, "partly_crystallised": true, "strongest_bragg_peak_of_the_cations": 0.505, "mean_atom_of_the_channel_faces": {"bonds_to_insulator_anions": 2.062, "bonds_to_insulator_cations": 0.125, "bonds_along_the_face": 0.0, "share_with_under_four_bonds": 0.0}, "largest_force_left_ev_angstrom": 0.293, "quench_ps": 13.8, "structure_from_learned_potential": {"lattice_angstrom": [[11.336, 0.0, 0.0], [0.0, 11.336, 0.0], [0.0, 0.0, 32.31]], "sites_fractional": [["Ga", 0.9529, 0.0223, 0.4522], ["Ga", 0.2811, 0.2839, 0.4413], ["Ga", 0.9919, 0.475, 0.4413], ["Ga", 0.2635, 0.7767, 0.4312], ["Ga", 0.4968, 0.9943, 0.4328], ["Ga", 0.7676, 0.2938, 0.4363], ["Ga", 0.5005, 0.5059, 0.4366], ["Ga", 0.7141, 0.7044, 0.4486], ["As", 0.1316, 0.3742, 0.396], ["As", 0.3807, 0.1381, 0.3946], ["As", 0.1034, 0.8847, 0.3991], ["As", 0.3725, 0.6271, 0.3928], ["As", 0.626, 0.3866, 0.3917], ["As", 0.8683, 0.1354, 0.3962], ["As", 0.6365, 0.8662, 0.3983], ["As", 0.8733, 0.6216, 0.4016], ["Ga", 0.0051, 0.2491, 0.3514], ["Ga", 0.2436, 0.9993, 0.3538], ["Ga", 0.9999, 0.7504, 0.3535], ["Ga", 0.25, 0.5015, 0.3502], ["Ga", 0.5047, 0.2531, 0.3497], ["Ga", 0.7505, 0.9981, 0.3521], ["Ga", 0.503, 0.7526, 0.3514], ["Ga", 0.7567, 0.5074, 0.3507], ["As", 0.125, 0.125, 0.307], ["As", 0.375, 0.375, 0.307], ["As", 0.125, 0.625, 0.307], ["As", 0.375, 0.875, 0.307], ["As", 0.625, 0.125, 0.307], ["As", 0.875, 0.375, 0.307], ["As", 0.625, 0.625, 0.307], ["As", 0.875, 0.875, 0.307], ["Ga", 0.0, 0.0, 0.2632], ["Ga", 0.25, 0.25, 0.2632], ["Ga", 0.0, 0.5, 0.2632], ["Ga", 0.25, 0.75, 0.2632], ["Ga", 0.5, 0.0, 0.2632], ["Ga", 0.75, 0.25, 0.2632], ["Ga", 0.5, 0.5, 0.2632], ["Ga", 0.75, 0.75, 0.2632], ["As", 0.125, 0.375, 0.2193], ["As", 0.375, 0.125, 0.2193], ["As", 0.125, 0.875, 0.2193], ["As", 0.375, 0.625, 0.2193], ["As", 0.625, 0.375, 0.2193], ["As", 0.875, 0.125, 0.2193], ["As", 0.625, 0.875, 0.2193], ["As", 0.875, 0.625, 0.2193], ["Ga", 0.0, 0.25, 0.1754], ["Ga", 0.25, 0.0, 0.1754], ["Ga", 0.0, 0.75, 0.1754], ["Ga", 0.25, 0.5, 0.1754], ["Ga", 0.5, 0.25, 0.1754], ["Ga", 0.75, 0.0, 0.1754], ["Ga", 0.5, 0.75, 0.1754], ["Ga", 0.75, 0.5, 0.1754], ["As", 0.125, 0.125, 0.1316], ["As", 0.375, 0.375, 0.1316], ["As", 0.125, 0.625, 0.1316], ["As", 0.375, 0.875, 0.1316], ["As", 0.625, 0.125, 0.1316], ["As", 0.875, 0.375, 0.1316], ["As", 0.625, 0.625, 0.1316], ["As", 0.875, 0.875, 0.1316], ["Ga", 0.0059, 0.997, 0.0876], ["Ga", 0.256, 0.2448, 0.0873], ["Ga", 0.9993, 0.4986, 0.0865], ["Ga", 0.255, 0.7436, 0.0876], ["Ga", 0.5015, 0.0026, 0.0875], ["Ga", 0.7495, 0.2565, 0.0854], ["Ga", 0.501, 0.5012, 0.0868], ["Ga", 0.7514, 0.7487, 0.0879], ["As", 0.1311, 0.3694, 0.0437], ["As", 0.3861, 0.1271, 0.0406], ["As", 0.1344, 0.868, 0.0447], ["As", 0.3888, 0.6328, 0.0408], ["As", 0.6223, 0.3857, 0.0384], ["As", 0.8875, 0.1323, 0.0442], ["As", 0.6248, 0.876, 0.0451], ["As", 0.874, 0.6263, 0.0424], ["Ga", 0.047, 0.2112, 0.9988], ["Ga", 0.2763, 0.9765, 0.0017], ["Ga", 0.983, 0.773, 0.0023], ["Ga", 0.2706, 0.4888, 0.0047], ["Ga", 0.4839, 0.2766, 0.9935], ["Ga", 0.7695, 0.9901, 0.0084], ["Ga", 0.517, 0.7617, 0.9923], ["Ga", 0.7186, 0.5446, 0.9961], ["Ta", 0.5972, 0.1747, 0.7761], ["Dy", 0.3065, 0.3362, 0.6035], ["O", 0.5262, 0.8079, 0.5447], ["O", 0.2687, 0.7372, 0.4866], ["N", 0.0028, 0.0001, 0.6258], ["O", 0.9307, 0.8671, 0.6965], ["Dy", 0.638, 0.9208, 0.8395], ["Dy", 0.6611, 0.6809, 0.6586], ["N", 0.1877, 0.0304, 0.7299], ["O", 0.5407, 0.5378, 0.798], ["O", 0.6915, 0.2972, 0.7484], ["O", 0.5656, 0.0331, 0.6377], ["O", 0.8908, 0.3599, 0.4675], ["O", 0.4612, 0.2612, 0.564], ["Dy", 0.1032, 0.6447, 0.9027], ["O", 0.0869, 0.6224, 0.8325], ["Dy", 0.8345, 0.7006, 0.5562], ["Ta", 0.1202, 0.1365, 0.7676], ["O", 0.7256, 0.0431, 0.9563], ["O", 0.2001, 0.099, 0.8216], ["O", 0.7773, 0.7797, 0.8857], ["Dy", 0.8869, 0.1387, 0.8413], ["Dy", 0.095, 0.5716, 0.6122], ["O", 0.3048, 0.3345, 0.8338], ["N", 0.198, 0.2781, 0.7544], ["O", 0.359, 0.3722, 0.9725], ["N", 0.1589, 0.0779, 0.9757], ["O", 0.1974, 0.2547, 0.6616], ["O", 0.8395, 0.608, 0.6586], ["O", 0.4388, 0.0006, 0.7092], ["O", 0.7347, 0.0922, 0.8013], ["N", 0.0323, 0.263, 0.9415], ["O", 0.1966, 0.6943, 0.5707], ["O", 0.8816, 0.8936, 0.9855], ["Dy", 0.4029, 0.8854, 0.7634], ["O", 0.0087, 0.744, 0.9474], ["Dy", 0.8515, 0.9694, 0.7536], ["O", 0.2411, 0.9811, 0.5465], ["O", 0.2077, 0.5298, 0.953], ["O", 0.4911, 0.0401, 0.7971], ["Dy", 0.0067, 0.397, 0.5361], ["O", 0.6808, 0.0435, 0.725], ["Dy", 0.4789, 0.2287, 0.5014], ["O", 0.0814, 0.512, 0.4867], ["Ta", 0.5912, 0.9553, 0.6873], ["O", 0.5524, 0.7983, 0.7122], ["O", 0.8114, 0.3332, 0.5567], ["O", 0.2419, 0.8231, 0.6529], ["Dy", 0.5871, 0.2054, 0.6107], ["O", 0.2642, 0.987, 0.8877], ["O", 0.6323, 0.5803, 0.8763], ["O", 0.2619, 0.4939, 0.6408], ["O", 0.8963, 0.5809, 0.8827], ["O", 0.9571, 0.3275, 0.8305], ["Dy", 0.1682, 0.4188, 0.7017], ["O", 0.0358, 0.7507, 0.7637], ["O", 0.9869, 0.1945, 0.5312], ["Dy", 0.138, 0.4133, 0.8194], ["Dy", 0.8681, 0.3587, 0.7637], ["Dy", 0.4607, 0.639, 0.8497], ["O", 0.4754, 0.6802, 0.6286], ["O", 0.9655, 0.4194, 0.7135], ["Dy", 0.1282, 0.8542, 0.705], ["O", 0.1296, 0.5275, 0.7603], ["O", 0.178, 0.1953, 0.5788], ["Ta", 0.5245, 0.6576, 0.5731], ["Dy", 0.8986, 0.903, 0.9176], ["O", 0.9473, 0.1636, 0.7605], ["Dy", 0.3826, 0.1627, 0.8482], ["Dy", 0.1575, 0.865, 0.5966], ["Ta", 0.1577, 0.1191, 0.5246], ["O", 0.624, 0.5581, 0.7067], ["N", 0.6797, 0.6103, 0.5866], ["O", 0.9929, 0.3768, 0.6192], ["Dy", 0.3726, 0.8839, 0.5104], ["O", 0.3071, 0.5806, 0.8097], ["Ta", 0.6681, 0.1394, 0.9141], ["O", 0.5229, 0.7847, 0.8029], ["Dy", 0.5606, 0.3786, 0.6961], ["Dy", 0.6411, 0.6612, 0.7644], ["Ta", 0.7368, 0.6321, 0.9133], ["Ta", 0.2784, 0.409, 0.9168], ["Dy", 0.4082, 0.4128, 0.7819], ["O", 0.4074, 0.387, 0.4629], ["N", 0.266, 0.2044, 0.4927], ["O", 0.8333, 0.5739, 0.7746], ["O", 0.7651, 0.7741, 0.4977], ["Ta", 0.8925, 0.8816, 0.6345], ["O", 0.2832, 0.7292, 0.896], ["O", 0.1771, 0.4425, 0.5634], ["O", 0.4715, 0.2432, 0.7401], ["O", 0.1155, 0.6246, 0.6822], ["N", 0.64, 0.6698, 0.9643], ["Ta", 0.1297, 0.9425, 0.8427], ["O", 0.0336, 0.8253, 0.8684], ["O", 0.5045, 0.8264, 0.8845], ["Dy", 0.9151, 0.3912, 0.9017], ["O", 0.8297, 0.0404, 0.4921], ["O", 0.3722, 0.8966, 0.444], ["Ta", 0.8084, 0.1977, 0.5237], ["O", 0.391, 0.4935, 0.8928], ["O", 0.7955, 0.8765, 0.5822], ["O", 0.0031, 0.9878, 0.8067], ["O", 0.7946, 0.4916, 0.9463], ["O", 0.1285, 0.4415, 0.8878], ["O", 0.2758, 0.7458, 0.7385], ["O", 0.6853, 0.2441, 0.4849], ["O", 0.7817, 0.2476, 0.8909], ["Ta", 0.1373, 0.1452, 0.9237], ["O", 0.2798, 0.2321, 0.9076], ["Ta", 0.1812, 0.6698, 0.7839], ["Dy", 0.6871, 0.936, 0.5267], ["O", 0.598, 0.6038, 0.4657], ["O", 0.232, 0.8437, 0.8125], ["Dy", 0.329, 0.6454, 0.6761], ["O", 0.7082, 0.1154, 0.559], ["N", 0.3889, 0.8727, 0.9692], ["O", 0.7774, 0.0179, 0.8787], ["O", 0.0316, 0.052, 0.8875], ["O", 0.3699, 0.4775, 0.7173], ["O", 0.9868, 0.7616, 0.6106], ["Dy", 0.0489, 0.1976, 0.6268], ["Dy", 0.3307, 0.1644, 0.7008], ["Dy", 0.2473, 0.5737, 0.5206], ["O", 0.7252, 0.8677, 0.6619], ["O", 0.0797, 0.0218, 0.4849], ["O", 0.7727, 0.8301, 0.7922], ["O", 0.9376, 0.5503, 0.5675], ["O", 0.5688, 0.233, 0.9471], ["O", 0.6839, 0.3373, 0.6454], ["Dy", 0.9022, 0.6986, 0.8236], ["O", 0.5373, 0.2642, 0.8186], ["O", 0.4436, 0.27, 0.6525], ["Ta", 0.3646, 0.8631, 0.9108], ["Dy", 0.8151, 0.4514, 0.6161], ["Dy", 0.9464, 0.612, 0.7151], ["O", 0.5204, 0.026, 0.492], ["O", 0.4283, 0.5467, 0.5484], ["O", 0.5452, 0.0755, 0.8812]]}, "structure_after_r2scan": {"lattice_angstrom": [[11.336, 0.0, 0.0], [0.0, 11.336, 0.0], [0.0, 0.0, 32.31]], "sites_fractional": [["Ga", 0.9399, 0.0316, 0.46], ["Ga", 0.2751, 0.2767, 0.4388], ["Ga", 0.9871, 0.4865, 0.4391], ["Ga", 0.2541, 0.7738, 0.4312], ["Ga", 0.486, 0.99, 0.4337], ["Ga", 0.7641, 0.3025, 0.4391], ["Ga", 0.4928, 0.4981, 0.4364], ["Ga", 0.7033, 0.7008, 0.4494], ["As", 0.1262, 0.3752, 0.3958], ["As", 0.3772, 0.1343, 0.3932], ["As", 0.1021, 0.8882, 0.3981], ["As", 0.3671, 0.6246, 0.3937], ["As", 0.623, 0.3839, 0.3918], ["As", 0.8629, 0.1372, 0.4003], ["As", 0.6301, 0.8652, 0.3996], ["As", 0.8681, 0.6293, 0.4006], ["Ga", 0.002, 0.2469, 0.3525], ["Ga", 0.2426, 0.9961, 0.3531], ["Ga", 0.9999, 0.7528, 0.3532], ["Ga", 0.2477, 0.4994, 0.3501], ["Ga", 0.5033, 0.2507, 0.3496], ["Ga", 0.7486, 0.9968, 0.3537], ["Ga", 0.4998, 0.75, 0.3521], ["Ga", 0.7554, 0.5067, 0.3511], ["As", 0.125, 0.125, 0.307], ["As", 0.375, 0.375, 0.307], ["As", 0.125, 0.625, 0.307], ["As", 0.375, 0.875, 0.307], ["As", 0.625, 0.125, 0.307], ["As", 0.875, 0.375, 0.307], ["As", 0.625, 0.625, 0.307], ["As", 0.875, 0.875, 0.307], ["Ga", 0.0, 0.0, 0.2632], ["Ga", 0.25, 0.25, 0.2632], ["Ga", 0.0, 0.5, 0.2632], ["Ga", 0.25, 0.75, 0.2632], ["Ga", 0.5, 0.0, 0.2632], ["Ga", 0.75, 0.25, 0.2632], ["Ga", 0.5, 0.5, 0.2632], ["Ga", 0.75, 0.75, 0.2632], ["As", 0.125, 0.375, 0.2193], ["As", 0.375, 0.125, 0.2193], ["As", 0.125, 0.875, 0.2193], ["As", 0.375, 0.625, 0.2193], ["As", 0.625, 0.375, 0.2193], ["As", 0.875, 0.125, 0.2193], ["As", 0.625, 0.875, 0.2193], ["As", 0.875, 0.625, 0.2193], ["Ga", 0.0, 0.25, 0.1754], ["Ga", 0.25, 0.0, 0.1754], ["Ga", 0.0, 0.75, 0.1754], ["Ga", 0.25, 0.5, 0.1754], ["Ga", 0.5, 0.25, 0.1754], ["Ga", 0.75, 0.0, 0.1754], ["Ga", 0.5, 0.75, 0.1754], ["Ga", 0.75, 0.5, 0.1754], ["As", 0.125, 0.125, 0.1316], ["As", 0.375, 0.375, 0.1316], ["As", 0.125, 0.625, 0.1316], ["As", 0.375, 0.875, 0.1316], ["As", 0.625, 0.125, 0.1316], ["As", 0.875, 0.375, 0.1316], ["As", 0.625, 0.625, 0.1316], ["As", 0.875, 0.875, 0.1316], ["Ga", 0.0033, 0.9977, 0.0872], ["Ga", 0.2538, 0.2457, 0.0872], ["Ga", 0.998, 0.4981, 0.0866], ["Ga", 0.2527, 0.7446, 0.087], ["Ga", 0.4999, 0.0027, 0.0874], ["Ga", 0.7471, 0.2572, 0.0853], ["Ga", 0.4984, 0.5018, 0.0863], ["Ga", 0.7498, 0.749, 0.0876], ["As", 0.125, 0.366, 0.0432], ["As", 0.3797, 0.1241, 0.0404], ["As", 0.1267, 0.8645, 0.0437], ["As", 0.3818, 0.6296, 0.0394], ["As", 0.6159, 0.3823, 0.0379], ["As", 0.8809, 0.1305, 0.0433], ["As", 0.6186, 0.8727, 0.0445], ["As", 0.8688, 0.6217, 0.0423], ["Ga", 0.0405, 0.2072, 0.9986], ["Ga", 0.2673, 0.9744, 0.0013], ["Ga", 0.974, 0.7675, 0.0009], ["Ga", 0.2615, 0.4849, 0.0032], ["Ga", 0.4728, 0.2726, 0.9933], ["Ga", 0.7623, 0.9867, 0.0074], ["Ga", 0.5081, 0.7586, 0.9914], ["Ga", 0.7117, 0.5407, 0.9966], ["Ta", 0.5608, 0.1686, 0.7737], ["Dy", 0.2688, 0.3307, 0.6045], ["O", 0.4927, 0.7968, 0.5445], ["O", 0.2498, 0.7389, 0.4873], ["N", 0.9577, 0.9968, 0.6251], ["O", 0.8975, 0.8441, 0.6959], ["Dy", 0.6053, 0.9223, 0.836], ["Dy", 0.6324, 0.6719, 0.6562], ["N", 0.153, 0.0112, 0.7296], ["O", 0.5207, 0.5317, 0.7988], ["O", 0.6587, 0.2903, 0.7475], ["O", 0.5245, 0.0163, 0.6363], ["O", 0.878, 0.3879, 0.4662], ["O", 0.4231, 0.2499, 0.565], ["Dy", 0.0856, 0.6353, 0.9006], ["O", 0.0606, 0.6024, 0.8293], ["Dy", 0.8106, 0.6835, 0.5575], ["Ta", 0.0842, 0.1212, 0.7651], ["O", 0.7167, 0.0279, 0.9536], ["O", 0.1646, 0.0935, 0.8196], ["O", 0.7645, 0.7679, 0.8844], ["Dy", 0.8592, 0.1252, 0.838], ["Dy", 0.0601, 0.5711, 0.6133], ["O", 0.2732, 0.3235, 0.8261], ["N", 0.1567, 0.2586, 0.746], ["O", 0.3461, 0.3658, 0.9711], ["N", 0.1483, 0.0751, 0.9752], ["O", 0.1614, 0.236, 0.654], ["O", 0.8175, 0.6127, 0.6486], ["O", 0.4034, 0.9947, 0.7099], ["O", 0.6984, 0.0839, 0.7996], ["N", 0.0172, 0.2566, 0.9411], ["O", 0.1694, 0.6938, 0.572], ["O", 0.8769, 0.8918, 0.9854], ["Dy", 0.3662, 0.8754, 0.7629], ["O", 0.9887, 0.7318, 0.9459], ["Dy", 0.8136, 0.965, 0.7509], ["O", 0.2221, 0.9908, 0.5515], ["O", 0.1903, 0.5227, 0.952], ["O", 0.4563, 0.0341, 0.7962], ["Dy", 0.9978, 0.382, 0.5301], ["O", 0.642, 0.0362, 0.7233], ["Dy", 0.4595, 0.2217, 0.5029], ["O", 0.075, 0.5106, 0.486], ["Ta", 0.5511, 0.9435, 0.6866], ["O", 0.5129, 0.785, 0.71], ["O", 0.851, 0.273, 0.5707], ["O", 0.2044, 0.8091, 0.6521], ["Dy", 0.5462, 0.1934, 0.6119], ["O", 0.242, 0.9799, 0.8854], ["O", 0.6136, 0.5706, 0.8776], ["O", 0.222, 0.4837, 0.6447], ["O", 0.879, 0.5694, 0.8816], ["O", 0.9239, 0.3194, 0.8305], ["Dy", 0.0978, 0.4034, 0.6962], ["O", 0.0069, 0.7258, 0.7626], ["O", 0.9661, 0.1814, 0.5072], ["Dy", 0.1044, 0.3978, 0.8167], ["Dy", 0.8136, 0.3786, 0.7729], ["Dy", 0.443, 0.6344, 0.8513], ["O", 0.4472, 0.6633, 0.6281], ["O", 0.9232, 0.4289, 0.7253], ["Dy", 0.0939, 0.833, 0.7053], ["O", 0.1466, 0.5035, 0.758], ["O", 0.1138, 0.2138, 0.5689], ["Ta", 0.4951, 0.6442, 0.5722], ["Dy", 0.877, 0.8964, 0.9171], ["O", 0.9111, 0.1428, 0.7623], ["Dy", 0.3535, 0.1574, 0.8449], ["Dy", 0.127, 0.8637, 0.5965], ["Ta", 0.1361, 0.1114, 0.5209], ["O", 0.6468, 0.5522, 0.7072], ["N", 0.6493, 0.5941, 0.5843], ["O", 0.9686, 0.3861, 0.6398], ["Dy", 0.3465, 0.8878, 0.5114], ["O", 0.2923, 0.5898, 0.8112], ["Ta", 0.6494, 0.1258, 0.9129], ["O", 0.4923, 0.7808, 0.8019], ["Dy", 0.54, 0.3747, 0.696], ["Dy", 0.6128, 0.6597, 0.7642], ["Ta", 0.7237, 0.6226, 0.9126], ["Ta", 0.2569, 0.4002, 0.9161], ["Dy", 0.3788, 0.4216, 0.7793], ["O", 0.4025, 0.3738, 0.4616], ["N", 0.2505, 0.1897, 0.4891], ["O", 0.7953, 0.5746, 0.7803], ["O", 0.7454, 0.7652, 0.5002], ["Ta", 0.8583, 0.8689, 0.6341], ["O", 0.2674, 0.7244, 0.8974], ["O", 0.1475, 0.4461, 0.5658], ["O", 0.4372, 0.2406, 0.7385], ["O", 0.0659, 0.6145, 0.684], ["N", 0.6334, 0.6666, 0.9647], ["Ta", 0.1031, 0.9334, 0.8417], ["O", 0.0161, 0.8122, 0.8689], ["O", 0.4863, 0.8203, 0.8837], ["Dy", 0.8945, 0.3794, 0.9014], ["O", 0.8052, 0.0219, 0.4978], ["O", 0.3637, 0.8908, 0.4449], ["Ta", 0.7901, 0.1739, 0.5261], ["O", 0.3682, 0.4787, 0.8891], ["O", 0.7552, 0.8565, 0.5844], ["O", 0.9701, 0.9663, 0.8072], ["O", 0.7819, 0.4832, 0.9466], ["O", 0.1088, 0.4305, 0.8859], ["O", 0.246, 0.7337, 0.7366], ["O", 0.6849, 0.2521, 0.49], ["O", 0.761, 0.2348, 0.8897], ["Ta", 0.1178, 0.1362, 0.9226], ["O", 0.2586, 0.2252, 0.905], ["Ta", 0.1584, 0.6532, 0.7822], ["Dy", 0.6556, 0.9198, 0.5294], ["O", 0.5915, 0.5947, 0.4655], ["O", 0.2021, 0.8353, 0.8102], ["Dy", 0.3023, 0.6321, 0.6766], ["O", 0.672, 0.1067, 0.5592], ["N", 0.3772, 0.8697, 0.9681], ["O", 0.7515, 0.0051, 0.8758], ["O", 0.007, 0.0427, 0.8873], ["O", 0.392, 0.494, 0.7148], ["O", 0.9597, 0.7584, 0.6059], ["Dy", 0.9978, 0.1987, 0.6214], ["Dy", 0.2914, 0.1598, 0.6996], ["Dy", 0.2235, 0.5783, 0.5227], ["O", 0.6929, 0.8584, 0.6638], ["O", 0.0651, 0.983, 0.4905], ["O", 0.7409, 0.8253, 0.79], ["O", 0.9098, 0.5214, 0.5663], ["O", 0.5582, 0.219, 0.9485], ["O", 0.6507, 0.3305, 0.6414], ["Dy", 0.8802, 0.6989, 0.8238], ["O", 0.5076, 0.2588, 0.8167], ["O", 0.4101, 0.2665, 0.6533], ["Ta", 0.3473, 0.861, 0.9099], ["Dy", 0.7931, 0.4381, 0.616], ["Dy", 0.8913, 0.6152, 0.713], ["O", 0.502, 0.0233, 0.4932], ["O", 0.4006, 0.5308, 0.5486], ["O", 0.5203, 0.0704, 0.8804]]}, "definitions": "The barrier for holes is the channel's valence edge less the insulator's, and that for electrons is the insulator's conduction edge less the channel's. By our own rule, the glass's valence edge passes over one filled level for every 20 anions, which in oxides usually puts it 0.2 to 0.7 eV under the highest, and with nitrogen can put it further. Its conduction edge passes over up to as many empty levels that are spread over fewer than ten atoms.", "run_times": ["r²SCAN and HSE06 on the channel's crystal in our DFT code (8 atoms): 46 s on 16 vCPUs (Intel Xeon).", "melt, quench and vibrations of the glass with PET-MAD, 6 runs (98 atoms): 802 to 1,254 s each on 4 vCPUs (Intel Xeon).", "r²SCAN relaxation of the glass in our DFT code, 6 runs (98 atoms): 187 to 1,142 s each on 16 vCPUs (AMD EPYC, Intel Xeon).", "levels of the glass in our DFT code, once with HSE06 and twice with dielectric-dependent PBE0, 6 runs (98 atoms): 209 to 432 s each on 16 vCPUs (AMD EPYC, Intel Xeon).", "melt and quench of the insulator on the channel with PET-MAD, 10 runs (227 atoms): 581 to 1,130 s each on 16 vCPUs (AMD EPYC, Intel Xeon).", "r²SCAN relaxation of the stack in our DFT code, 10 runs (227 atoms): 309 to 1,082 s each on 16 vCPUs (AMD EPYC, Intel Xeon)."]}